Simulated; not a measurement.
{"formula": "Rb2TiW3O12", "space_group": "C2", "property": "electric field gradients and quadrupole couplings", "method": {"name": "r²SCAN", "program": "dft", "known_error": "In our tests on 74 crystals, 83 quadrupole couplings of various elements lay typically 10% from the measured ones, and within 25% four times in five, though small ones can be far off."}, "notes": ["The gradients are for atoms at rest. Vzz is the tensor's principal value of largest size. A coupling is the size of eQVzz/h, for the isotope's tabulated quadrupole moment Q (Stone, IAEA, INDC(NDS)-0833, 2021). A site's number counts its element's sites in the structure's order.", "Spin–orbit coupling is left out, which can move the gradients at and beside W. In our tests it moved some heavy elements' by next to nothing, and Bi's in Bi₂Se₃ by over half.", "We haven't compared a gradient at W1 and W2 with measurement, so the known error doesn't cover it.", "The remaining notes are on the crystal's structure and ground state.", "In a wide-gap oxide of Ti, V, Nb, Ta, Mo or W, the gap in r²SCAN is typically 0 to 15% below the measured edge of absorption, by our tests."], "caution": "Some of these results are doubtful; see the notes after them.", "values": {"sites": {"Rb": {"Vzz_1e21_V_per_m2": -1.52, "asymmetry": 0.78, "isotope": "87Rb", "quadrupole_coupling_size_MHz": 4.92, "highest_NQR_line_MHz": 2.7}, "Ti": {"Vzz_1e21_V_per_m2": -1.03, "asymmetry": 0.5, "Vzz_axis": "at 48° to its shortest bond (to O)", "isotope": "49Ti", "quadrupole_coupling_size_MHz": 6.13, "highest_NQR_line_MHz": 1.28}, "W1": {"Vzz_1e21_V_per_m2": -34.6, "asymmetry": 0.39}, "W2": {"Vzz_1e21_V_per_m2": -39.2, "asymmetry": 0.24}, "O1": {"Vzz_1e21_V_per_m2": 2.94, "asymmetry": 0.7, "isotope": "17O", "quadrupole_coupling_size_MHz": 1.82, "highest_NQR_line_MHz": 0.506}, "O2": {"Vzz_1e21_V_per_m2": 2.8, "asymmetry": 0.96, "isotope": "17O", "quadrupole_coupling_size_MHz": 1.73, "highest_NQR_line_MHz": 0.462}, "O3": {"Vzz_1e21_V_per_m2": 3.33, "asymmetry": 0.88, "isotope": "17O", "quadrupole_coupling_size_MHz": 2.06, "highest_NQR_line_MHz": 0.555}, "O4": {"Vzz_1e21_V_per_m2": 2.22, "asymmetry": 0.38, "isotope": "17O", "quadrupole_coupling_size_MHz": 1.37, "highest_NQR_line_MHz": 0.401}, "O5": {"Vzz_1e21_V_per_m2": 3.12, "asymmetry": 0.6, "isotope": "17O", "quadrupole_coupling_size_MHz": 1.93, "highest_NQR_line_MHz": 0.545}, "O6": {"Vzz_1e21_V_per_m2": 3.29, "asymmetry": 0.84, "isotope": "17O", "quadrupole_coupling_size_MHz": 2.04, "highest_NQR_line_MHz": 0.553}}}, "structure": {"cell": {"a": 12.264, "b": 7.412, "c": 7.173, "beta": 123.64}, "sites": [["Rb", "4c", 0.136, 0, 0.377], ["Ti", "2a", 0, 0.571, 0], ["W", "2b", 0, 0.5191, 0.5], ["W", "4c", 0.2494, 0.2737, 0.0203], ["O", "4c", 0.0594, 0.5628, 0.3144], ["O", "4c", 0.1267, 0.361, 0.6862], ["O", "4c", 0.1306, 0.732, 0.6847], ["O", "4c", 0.1266, 0.3779, 0.0569], ["O", "4c", 0.1283, 0.7478, 0.0595], ["O", "4c", 0.1822, 0.0505, 0.9402]], "relaxed_in": "r²SCAN", "starting_structure": "a calculated one from the Materials Project"}, "ground_state": {"method": "r²SCAN", "program": "dft", "energy_above_hull_meV_per_atom": 0, "magnetic_order": "none"}, "notes_on_the_results": {"notes": ["Where the asymmetry is near 1, Vzz's sign and axis say little."]}, "run_times": {"this_property": ["r²SCAN single point with electric field gradients (18 atoms, 144 k-points): 8 s on 16 vCPUs (AMD EPYC)."]}}